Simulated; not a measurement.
{"formula": "PtCrGeO6", "space_group": "P4_2nm", "property": "magnetic ordering temperature, exchange couplings and magnons", "method": {"name": "r²SCAN fit to collinear orders' energies, with a classical Monte Carlo", "program": "The DFT code and UppASD 6.0.2", "known_error": "On insulators in our tests, it came within a quarter of the measured ordering temperature for 8 of 17, and was mostly too high."}, "notes": ["The couplings are from the energies of collinear orders, with the relaxed crystal held. 14 runs were made, in cells of up to 36 atoms. The k-meshes have 50 to 100 points.", "The Curie–Weiss temperature is much rougher than an ordering temperature, and can have the wrong sign where couplings compete.", "A coupling's neighbours are the number of such pairs that an atom of its first site has, on average.", "With the same couplings, quantum spins S would have mean-field and Curie–Weiss temperatures (S + 1)/S times as large as these classical ones.", "For Cr, Mn, Fe and Ni, r²SCAN's couplings are about 1.2 to 2.2 times too strong (judging by Alaei et al., arXiv:2504.15764). Classical spins order too low, which partly hides that in the temperature.", "The values leave out spin–orbit coupling.", "The remaining notes are on the crystal's structure and ground state.", "r²SCAN can choose the wrong magnetic order, or give one to a crystal that really has none."], "caution": "Some of these results are doubtful; see the notes after them.", "structure": {"cell": {"a": 4.453, "c": 8.969}, "sites": [["Pt", "2a", 0, 0, 0], ["Cr", "2a", 0, 0, 0.3334], ["Ge", "2a", 0, 0, 0.6653], ["O", "4c", 0.1867, 0.1867, 0.5019], ["O", "4c", 0.1968, 0.1968, 0.8264], ["O", "4c", 0.1996, 0.1996, 0.1728]], "relaxed_in": "r²SCAN", "starting_structure": "a calculated one from the Alexandria database"}, "values": {"curie_temperature_K": 103, "mean_field_temperature_K": 132, "curie_weiss_temperature_K": 132, "model_keeps_the_order": true, "magnon_bandwidth_meV": 65, "spin_wave_stiffness_meV_Å2": 148, "exchange_stiffness_pJ_per_m": 1.3, "mean_spins_with_what_they_induce_μB": {"Cr": 2.0}, "chief_couplings": [{"pair": "Cr–Cr", "distance_Å": 4.45, "neighbours": 4, "J_meV": 3.57}, {"pair": "Cr–Cr", "distance_Å": 5.48, "neighbours": 4, "J_meV": 4.57}, {"pair": "Cr–Cr", "distance_Å": 6.3, "neighbours": 2, "J_meV": 0.82}]}, "ground_state": {"method": "r²SCAN", "program": "dft", "energy_above_hull_meV_per_atom": 14, "magnetic_order": "ferromagnetic"}, "notes_on_the_results": {"notes": ["They are fitted to E = −Σ J e·e over pairs of unit vectors, so a positive J favours parallel spins. There are 5 couplings, out to 9.0 Å, which take in those of longer bonds. Of the couplings, 2 are too small to tell from none, and taken as none. The fit has no separate term for 4 bonds within that reach, the shortest at 6.30 Å, so their couplings are either missing or taken in by others. The fit misses the energies by 0.37 meV per spin, where those energies span 33 meV per spin. So large a misfit could hide weak couplings that matter, so the results are rough.", "All of one atom's couplings add up to: Cr +34.2 meV.", "In the model this order is stable against every small turn, so no spiral, canting or other order lies lower.", "The magnons are from linear spin-wave theory without anisotropy. Their stiffness is the geometric mean of three principal values that run from 130 to 180 meV Å².", "The remaining notes are on the crystal's structure and ground state.", "Without a U, the gap in r²SCAN of a compound with moments on an open d shell can be several times too narrow."]}, "run_times": {"this_property": ["r²SCAN single point, 2 runs (18 atoms, 100 k-points, spin-polarised): 23 to 32 s each on 4 vCPUs (AMD EPYC).", "r²SCAN single point, 12 runs (36 atoms, spin-polarised): from 14 s (50 k-points) to 33 s (60 k-points) on 16 vCPUs (AMD EPYC), summing to 4.6 min.", "UppASD, classical Heisenberg Monte Carlo temperature scan with the model's ground state and spin waves (2 spins and 10 couplings per cell, supercells of some thousands of spins): 24 s on 16 vCPUs (AMD EPYC).", "Together these used 84 vCPU-minutes."]}}